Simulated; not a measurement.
{"formula": "Ca2Mg(CO3)3", "space_group": "P31c", "property": "band gap under pressure", "method": {"name": "r²SCAN, from cells of slightly less and more volume with the shape and atoms relaxed, at 0 K", "program": "dft", "known_error": "In our tests of r²SCAN on nine mostly stiff crystals without moments, the gap's dE/d ln V was on average 1.0 eV from the measured one and its dE/dP 7 meV per GPa, though a soft crystal's error per GPa can be many times that."}, "notes": ["The remaining notes are on the crystal's structure and ground state.", "The gap in r²SCAN is typically 20 to 30% too narrow, by our tests."], "caution": "Some of these results are doubtful; see the notes after them.", "values": {"gap_slope_with_pressure_meV_per_GPa": 0.8, "gap_slope_with_log_volume_eV": -0.07, "least_direct_gap_slope_with_log_volume_eV": -0.23, "hydrostatic_bulk_modulus_GPa": 89.9}, "structure": {"cell": {"a": 4.843, "c": 16.598}, "sites": [["Ca", "2a", 0, 0, 0], ["Ca", "2b", "1/3", "2/3", 0.1816], ["Mg", "2b", "1/3", "2/3", 0.8394], ["C", "2a", 0, 0, 0.2667], ["C", "2b", "1/3", "2/3", 0.4115], ["C", "2b", "1/3", "2/3", 0.5936], ["O", "6c", 0.0389, 0.2827, 0.7657], ["O", "6c", 0.0516, 0.6305, 0.4129], ["O", "6c", 0.0725, 0.6752, 0.5933]], "relaxed_in": "r²SCAN", "starting_structure": "a calculated one from the Materials Project"}, "ground_state": {"method": "r²SCAN", "program": "dft", "energy_above_hull_meV_per_atom": 12, "band_gap_eV": 5.36, "magnetic_order": "none"}, "notes_on_the_results": {"notes": ["With 2% less and more volume (steps of 0.02 in ln V), and the shape and atoms relaxed, the pressure changes by +1.88 and −1.71 GPa, which is a bulk modulus of 89.9 GPa. Each 1% of volume changes a by 0.23% and c by 0.54%.", "The r²SCAN gap changes by +1 meV when squeezed and by −2 meV when stretched, so dE/d ln V is −0.07 eV and dE/dP is 0.8 meV per GPa.", "The least direct gap changes by +3 meV when squeezed and by −6 meV when stretched, so its dE/d ln V is −0.23 eV and its dE/dP is 2.5 meV per GPa. The two sides differ, so that slope is rough.", "A slope of under 1 eV in the volume is within the method's error, so even its sign is unsure."]}, "run_times": {"this_property": ["r²SCAN relaxation in a fixed cell, 5 runs (30 atoms, 147 k-points): from 19 s (1 step) to 34 s (5 steps) on 16 vCPUs (AMD EPYC), summing to 2.2 min.", "r²SCAN single point with band energies, 3 runs (30 atoms, 48 k-points, bands at 32 k-points): 11 to 19 s each on 16 vCPUs (AMD EPYC), summing to 45 s.", "Together these used 47 vCPU-minutes."]}}